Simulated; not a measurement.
{"material": "Pb(001) on WB(112) (α-MoB structure)", "family": "metal films on borides", "design": {"metal": "Pb(001)", "substrate": "WB(112)"}, "interface": "Pb(001) on WB(112) (α-MoB structure)", "metal_structure": "fcc", "model": "A clean film on a clean face, at 0 K. It is strained to a common cell with at least six of its atoms to a layer, and never to a smaller one or a multiple of that, even where the two lattices match, so it usually meets the face at many different sites. The work of adhesion is the work to part them, or twice the metal's surface energy if that is less. The contact angle follows from it by the Young–Dupré equation.", "method": "r²SCAN+rVV10 with PAW at 450 eV, in the DFT code. The learned potential PET-MAD searched for the face's reconstruction and the film's placing, and DFT relaxed the lowest that it found, with the ceramic's lower half held and the film's outer layers rigid. There is no dipole correction. Each material's crystal and surface energy, and an insulator's band edges, were calculated once beforehand, and aren't among this design's timed runs.", "check_against_measurements": {"summary": "The work of adhesion was compared with published wetting, mostly read at second hand (Samsonov 1973, Passerone 2006 and 2007, and others). Nearly all is of liquid drops, whose works were divided by 0.78, the median ratio of the liquids' measured tensions to the calculated surface energies. On 18 pairs, changes were 1.21 J/m² off, against 1.36 for predicting none. All 18 were calculated to wet fully, though 13 were measured at over 90°, perhaps on oxidised faces. Each value is then twice the metal's surface energy, whatever the substrate. With one disputed pair, Cu on TiB₂, the method is no better than predicting no change. The height is unchecked. Those pairs are all on TiB₂, ZrB₂ and HfB₂, so the other borides are unchecked, as are films of Sb, Bi and compounds.", "properties": {"work of adhesion": {"bar": "missed, with an error in a change of 1.21 J/m² where at most 0.45 was allowed, and 55% of signs right where 80% were needed", "least_change_taken_as_resolved": "1.3 J/m²"}}}, "known_limit": "The work to part is the strained film's, while the metal's surface energy is the unstrained one. The contact angle, the cap on the work of adhesion and any interface energy therefore mix the two, and may be biased where the strain changes the film's area by over 5%, as it does in this cell. The size of that bias wasn't calculated.", "warnings": ["To fit the cell, the film is strained by over 7% in one direction, far more than a thick film would hold. The work to part is that strained film's, while the metal's surface energy, which sets the contact angle and caps the work of adhesion, is the unstrained one."], "caution": "Some of these results are doubtful; see the notes after them.", "work_of_adhesion_J_per_m2": 0.93, "work_to_part_J_per_m2": 1.53, "work_to_part_before_sides_relax_J_per_m2": 1.96, "work_to_part_by_PET_MAD_J_per_m2": 1.22, "given_back_as_sides_relax_J_per_m2": {"film": 0.21, "ceramic": 0.22}, "contact_angle_degrees": 0, "metal_surface_energy_J_per_m2": 0.47, "ceramic_surface_energy_mean_of_both_faces_J_per_m2": 2.81, "first_layer_above_highest_ceramic_atom_angstrom": 2.26, "first_layer_to_nearest_ceramic_atom": {"Pb–B": {"least_angstrom": 2.45, "mean_angstrom": 2.81, "film_atoms": 10, "film_atoms_near_the_least": 6, "near_means_within_angstrom": 0.35}, "Pb–W": {"least_angstrom": 2.93, "mean_angstrom": 3.04, "film_atoms": 10, "film_atoms_near_the_least": 10, "near_means_within_angstrom": 0.35}}, "in_the_top_angstrom_of_a_cell_of_the_bare_face": "4 B and 4 W", "area_angstrom2": 115.5, "film_principal_strains": [0.0285, -0.0844], "angle_as_laid_between_film_shortest_in_plane_bond_and_face_shortest_repeat_degrees": 15.7, "k_mesh": [3, 2, 1], "crystals": ["WB is indexed in I41/amd, with a = 3.124 Å, c = 16.869 Å, as DFT relaxed it. It started from the Crystallography Open Database's entry 9008954, which PET-MAD relaxed first."], "structure_relaxed_by_PET_MAD": {"cell_angstrom": [[4.417, 8.719, 0.0], [-8.835, 8.719, 0.0], [0.0, 0.0, 28.715]], "elements": ["B", "B", "B", "B", "B", "B", "W", "W", "W", "W", "W", "W", "W", "W", "W", "W", "W", "W", "B", "B", "B", "B", "B", "B", "B", "B", "B", "B", "B", "B", "W", "W", "W", "W", "W", "W", "W", "W", "W", "W", "W", "W", "B", "B", "B", "B", "B", "B", "B", "B", "B", "B", "B", "B", "W", "W", "W", "W", "W", "W", "W", "W", "W", "W", "W", "W", "B", "B", "B", "B", "B", "B", "B", "B", "B", "B", "B", "B", "W", "W", "W", "W", "W", "W", "W", "W", "W", "W", "W", "W", "B", "B", "B", "B", "B", "B", "Pb", "Pb", "Pb", "Pb", "Pb", "Pb", "Pb", "Pb", "Pb", "Pb", "Pb", "Pb", "Pb", "Pb", "Pb", "Pb", "Pb", "Pb", "Pb", "Pb", "Pb", "Pb", "Pb", "Pb", "Pb", "Pb", "Pb", "Pb", "Pb", "Pb", "Pb", "Pb", "Pb", "Pb", "Pb", "Pb", "Pb", "Pb", "Pb", "Pb"], "positions_angstrom": [[-5.533, 6.413, 5.5], [-5.533, 15.132, 5.5], [-1.116, 6.413, 5.5], [-4.404, 10.772, 5.5], [0.013, 2.053, 5.5], [0.013, 10.772, 5.5], [-2.214, 11.353, 5.838], [-6.631, 11.353, 5.838], [-2.214, 2.634, 5.838], [-3.307, 15.713, 5.838], [1.11, 6.994, 5.838], [-3.307, 6.994, 5.838], [-1.119, 8.739, 6.148], [-5.537, 8.739, 6.148], [3.298, 8.739, 6.148], [-4.402, 13.098, 6.148], [0.016, 4.379, 6.148], [-4.402, 4.379, 6.148], [-2.165, 13.721, 5.744], [2.252, 5.002, 5.744], [-2.165, 5.002, 5.744], [-3.356, 9.361, 5.743], [-7.773, 9.361, 5.743], [1.062, 9.361, 5.743], [-3.326, 14.515, 7.663], [1.091, 5.796, 7.663], [-3.326, 5.796, 7.663], [-2.195, 10.156, 7.663], [-6.613, 10.156, 7.663], [2.222, 10.156, 7.663], [-4.392, 10.815, 7.854], [0.025, 2.096, 7.854], [0.025, 10.815, 7.854], [-5.547, 6.456, 7.854], [-5.547, 15.174, 7.854], [-1.129, 6.456, 7.854], [-7.73, 8.185, 8.246], [1.104, 8.185, 8.246], [-3.313, 8.185, 8.246], [-2.209, 12.545, 8.246], [-6.626, 12.545, 8.246], [-2.209, 3.826, 8.246], [-4.417, 13.21, 8.42], [-0.0, 4.491, 8.42], [-4.417, 4.491, 8.42], [-1.104, 8.85, 8.42], [-5.522, 8.85, 8.42], [3.313, 8.85, 8.42], [-1.117, 13.955, 9.808], [-5.533, 13.952, 9.787], [-1.113, 5.243, 9.81], [-4.406, 9.596, 9.815], [0.017, 0.881, 9.814], [0.009, 9.601, 9.822], [-2.196, 10.274, 9.971], [-6.611, 10.268, 9.975], [2.225, 10.277, 9.972], [-3.325, 14.631, 9.963], [1.091, 5.92, 9.971], [-3.326, 5.915, 9.958], [-5.54, 7.639, 10.383], [3.3, 7.642, 10.378], [-1.119, 7.643, 10.385], [-4.398, 11.992, 10.361], [0.013, 3.286, 10.369], [0.016, 11.996, 10.379], [-2.21, 12.679, 10.586], [-6.631, 12.67, 10.563], [-2.207, 3.96, 10.582], [-7.726, 8.308, 10.595], [1.104, 8.321, 10.594], [-3.316, 8.317, 10.576], [-3.35, 13.424, 12.09], [1.085, 4.732, 12.153], [-3.331, 4.678, 12.016], [-2.186, 9.069, 12.214], [-6.591, 9.061, 12.168], [2.243, 9.066, 12.06], [-4.407, 9.747, 12.082], [0.036, 1.034, 12.078], [0.002, 9.76, 12.099], [-1.109, 14.113, 12.073], [-5.546, 14.108, 12.026], [-1.112, 5.418, 12.08], [-3.336, 15.805, 12.474], [1.091, 7.113, 12.481], [-3.332, 7.101, 12.441], [-2.201, 11.462, 12.462], [-6.61, 11.47, 12.437], [-2.169, 2.742, 12.46], [-4.396, 12.108, 12.634], [0.039, 3.419, 12.634], [0.026, 12.055, 12.664], [-5.555, 7.712, 12.689], [3.3, 7.753, 12.667], [-1.143, 7.743, 12.689], [0.354, 16.884, 15.132], [-2.326, 13.589, 14.819], [-4.95, 11.289, 15.023], [-3.087, 17.128, 15.141], [-5.722, 14.955, 14.904], [-9.174, 15.07, 15.046], [-4.189, 20.12, 14.97], [-7.042, 18.094, 14.733], [-1.39, 10.158, 15.081], [1.212, 13.458, 14.652], [-2.263, 6.571, 17.917], [-0.388, 12.0, 17.733], [-3.171, 10.109, 18.04], [-1.234, 15.413, 17.812], [-4.084, 13.557, 17.983], [-7.465, 13.618, 17.852], [-2.155, 18.892, 18.02], [-4.992, 16.98, 17.954], [-8.335, 17.216, 17.913], [-5.908, 20.538, 18.017], [-0.006, 17.014, 20.738], [-2.214, 12.655, 20.738], [-5.307, 11.783, 20.738], [-3.098, 16.142, 20.738], [-6.19, 15.27, 20.738], [-9.282, 14.398, 20.738], [-3.982, 19.63, 20.738], [-7.074, 18.758, 20.738], [-1.331, 9.167, 20.738], [0.878, 13.527, 20.738], [-2.435, 6.988, 23.215], [-0.227, 11.347, 23.215], [-3.319, 10.475, 23.215], [-1.11, 14.834, 23.215], [-4.202, 13.963, 23.215], [-7.295, 13.091, 23.215], [-1.994, 18.322, 23.215], [-5.086, 17.45, 23.215], [-8.178, 16.578, 23.215], [-5.969, 20.938, 23.215]]}, "structure_relaxed_by_DFT": {"cell_angstrom": [[4.417, 8.719, 0.0], [-8.835, 8.719, 0.0], [0.0, 0.0, 28.715]], "elements": ["B", "B", "B", "B", "B", "B", "W", "W", "W", "W", "W", "W", "W", "W", "W", "W", "W", "W", "B", "B", "B", "B", "B", "B", "B", "B", "B", "B", "B", "B", "W", "W", "W", "W", "W", "W", "W", "W", "W", "W", "W", "W", "B", "B", "B", "B", "B", "B", "B", "B", "B", "B", "B", "B", "W", "W", "W", "W", "W", "W", "W", "W", "W", "W", "W", "W", "B", "B", "B", "B", "B", "B", "B", "B", "B", "B", "B", "B", "W", "W", "W", "W", "W", "W", "W", "W", "W", "W", "W", "W", "B", "B", "B", "B", "B", "B", "Pb", "Pb", "Pb", "Pb", "Pb", "Pb", "Pb", "Pb", "Pb", "Pb", "Pb", "Pb", "Pb", "Pb", "Pb", "Pb", "Pb", "Pb", "Pb", "Pb", "Pb", "Pb", "Pb", "Pb", "Pb", "Pb", "Pb", "Pb", "Pb", "Pb", "Pb", "Pb", "Pb", "Pb", "Pb", "Pb", "Pb", "Pb", "Pb", "Pb"], "positions_angstrom": [[-5.533, 6.413, 5.5], [-5.533, 15.132, 5.5], [-1.116, 6.413, 5.5], [-4.404, 10.772, 5.5], [0.013, 2.053, 5.5], [0.013, 10.772, 5.5], [-2.214, 11.353, 5.838], [-6.631, 11.353, 5.838], [-2.214, 2.634, 5.838], [-3.307, 15.713, 5.838], [1.11, 6.994, 5.838], [-3.307, 6.994, 5.838], [-1.119, 8.739, 6.148], [-5.537, 8.739, 6.148], [3.298, 8.739, 6.148], [-4.402, 13.098, 6.148], [0.016, 4.379, 6.148], [-4.402, 4.379, 6.148], [-2.165, 13.721, 5.744], [2.252, 5.002, 5.744], [-2.165, 5.002, 5.744], [-3.356, 9.361, 5.743], [-7.773, 9.361, 5.743], [1.062, 9.361, 5.743], [-3.326, 14.515, 7.663], [1.091, 5.796, 7.663], [-3.326, 5.796, 7.663], [-2.195, 10.156, 7.663], [-6.613, 10.156, 7.663], [2.222, 10.156, 7.663], [-4.392, 10.815, 7.854], [0.025, 2.096, 7.854], [0.025, 10.815, 7.854], [-5.547, 6.456, 7.854], [-5.547, 15.174, 7.854], [-1.129, 6.456, 7.854], [-7.73, 8.185, 8.246], [1.104, 8.185, 8.246], [-3.313, 8.185, 8.246], [-2.209, 12.545, 8.246], [-6.626, 12.545, 8.246], [-2.209, 3.826, 8.246], [-4.417, 13.21, 8.42], [0.0, 4.491, 8.42], [-4.417, 4.491, 8.42], [-1.104, 8.85, 8.42], [-5.522, 8.85, 8.42], [3.313, 8.85, 8.42], [-1.116, 13.956, 9.81], [-5.531, 13.958, 9.796], [-1.11, 5.246, 9.807], [-4.406, 9.597, 9.808], [0.014, 0.883, 9.804], [0.007, 9.604, 9.816], [-2.196, 10.272, 9.952], [-6.613, 10.273, 9.96], [2.217, 10.278, 9.959], [-3.322, 14.631, 9.949], [1.095, 5.923, 9.956], [-3.326, 5.914, 9.947], [-5.534, 7.632, 10.367], [3.3, 7.635, 10.365], [-1.116, 7.639, 10.377], [-4.404, 11.989, 10.364], [0.016, 3.282, 10.366], [0.008, 11.987, 10.367], [-2.215, 12.665, 10.564], [-6.635, 12.668, 10.557], [-2.212, 3.949, 10.557], [-7.719, 8.302, 10.559], [1.11, 8.315, 10.57], [-3.306, 8.306, 10.559], [-3.336, 13.409, 12.113], [1.098, 4.711, 12.187], [-3.324, 4.671, 12.023], [-2.204, 9.051, 12.21], [-6.601, 9.048, 12.187], [2.232, 9.051, 12.063], [-4.419, 9.723, 12.064], [0.017, 1.005, 12.055], [-0.003, 9.733, 12.092], [-1.108, 14.082, 12.079], [-5.524, 14.089, 12.042], [-1.106, 5.374, 12.061], [-3.326, 15.804, 12.433], [1.09, 7.096, 12.461], [-3.329, 7.081, 12.43], [-2.207, 11.439, 12.449], [-6.612, 11.448, 12.422], [-2.179, 2.727, 12.442], [-4.395, 12.069, 12.651], [0.024, 3.371, 12.646], [0.026, 12.042, 12.66], [-5.543, 7.681, 12.677], [3.304, 7.724, 12.665], [-1.139, 7.704, 12.682], [0.425, 16.877, 15.101], [-2.243, 13.471, 14.848], [-5.03, 11.224, 15.01], [-3.093, 17.034, 15.08], [-5.782, 14.86, 14.87], [-9.194, 15.207, 15.018], [-4.154, 20.081, 14.971], [-7.048, 18.146, 14.758], [-1.37, 10.176, 15.039], [1.288, 13.433, 14.686], [-2.325, 6.463, 17.804], [-0.478, 11.977, 17.551], [-3.22, 10.083, 17.897], [-1.254, 15.357, 17.695], [-4.113, 13.436, 17.756], [-7.472, 13.708, 17.675], [-2.152, 18.803, 17.893], [-4.979, 16.815, 17.725], [-8.323, 17.014, 17.788], [-5.961, 20.653, 17.918], [-0.011, 17.031, 20.53], [-2.22, 12.672, 20.53], [-5.312, 11.8, 20.53], [-3.103, 16.159, 20.53], [-6.195, 15.287, 20.53], [-9.288, 14.416, 20.53], [-3.987, 19.647, 20.53], [-7.079, 18.775, 20.53], [-1.336, 9.184, 20.53], [0.873, 13.544, 20.53], [-2.44, 7.005, 23.007], [-0.232, 11.364, 23.007], [-3.324, 10.492, 23.007], [-1.115, 14.852, 23.007], [-4.208, 13.98, 23.007], [-7.3, 13.108, 23.007], [-1.999, 18.339, 23.007], [-5.091, 17.467, 23.007], [-8.183, 16.595, 23.007], [-5.974, 20.955, 23.007]]}, "work_of_adhesion_is_capped": "The calculated work to part is larger than the metal's own work of cohesion, so the work of adhesion is the latter. The work to part is the interface's, and a margin of under about 0.1 J/m² doesn't settle which would break first.", "notes_on_the_results": {"warnings": ["The first layer's atoms have moved sideways against one another by 0.6 Å in rms, so that layer has turned or rearranged under the rest of the film, and the results are for that structure. In PET-MAD this placing takes 1.22 J/m² to part, against a median of 1.21 for all 16."]}, "run_times": ["search of a film's placings with PET-MAD (136 atoms): 86 s on 16 vCPUs (Intel Xeon).", "r²SCAN+rVV10 relaxation of a slab, 5 runs (40 to 136 atoms): 46 to 506 s each on 16 vCPUs (AMD EPYC, Intel Xeon)."]}